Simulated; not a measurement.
{"formula": "Zr5Fe4Ru", "space_group": "P4/mmm", "property": "magnetic ground state among collinear orders", "method": {"name": "r²SCAN", "program": "dft", "known_error": "On metals of V to Ni other than oxides and halides in our tests, it told rightly whether a magnet has a net moment or is an antiferromagnet in 82 of 96, made strong magnets' net moments 14% too large on average, and gave moments to 13 of 22 that have no magnetic order. Its competing phases and elements may have used any of our builds. Put on one zero, their energies agreed within 0.13 meV per atom in nine of ten, but about one magnetic run in fifty ended in another state."}, "notes": ["The moments are spins alone, and a site's is that within a sphere whose radius is about 0.4 of its atom's shortest bond.", "A label such as Zr3 counts that element's sites, in the structure's order.", "r²SCAN puts the magnetic metals Cr, Fe and Co too low in energy beside many of their compounds, so one that has been made can seem unstable, most of all where that element is among its competing phases.", "Plain r²SCAN's moments in the antiferromagnetic metals that we tested were about right where the measured ones are large, but 1 to 2 μB too high where those are about 2 μB or less. Plain r²SCAN also gives moments, small or large, to many metals that have no magnetic order."], "caution": "Some of these results are doubtful; see the notes after them.", "structure": {"cell": {"a": 3.217, "c": 15.856}, "sites": [["Zr", "1a", 0, 0, 0], ["Zr", "2g", 0, 0, 0.1982], ["Zr", "2g", 0, 0, 0.3961], ["Fe", "2h", 0.5, 0.5, 0.0992], ["Fe", "2h", 0.5, 0.5, 0.2979], ["Ru", "1d", 0.5, 0.5, 0.5]], "relaxed_in": "r²SCAN", "starting_structure": "a calculated one from the Alexandria database"}, "values": {"magnetic_order": "antiferromagnetic", "kind_of_order_is_decided_in_this_method": true, "net_moment_μB_per_formula_unit": 0.0, "site_moments_μB": {"Zr3": [0.21, -0.21], "Fe1": [1.5, -1.5], "Fe2": [1.42, -1.42]}, "list_of_orders": [{"order": "the ground state's order (spins opposed in all of the Fe1–Fe1 pairs at 3.14 Å, all of the Fe1–Fe2 pairs at 3.15 Å, none of the Fe1–Fe1 pairs at 3.22 Å, all of the Fe2–Fe2 pairs at 6.41 Å and none at 6.43 Å)", "energy_meV_per_magnetic_atom": -27}, {"order": "spins opposed in all of the Fe1–Fe1 pairs at 3.14 Å, all of the Fe1–Fe2 pairs at 3.15 Å, none of the Fe1–Fe1 pairs at 3.22 Å, none of the Fe2–Fe2 pairs at 6.41 Å and none at 6.43 Å", "energy_meV_per_magnetic_atom": -26}, {"order": "spins opposed in none of the Fe1–Fe1 pairs at 3.14 Å, all of the Fe1–Fe2 pairs at 3.15 Å, none of the Fe1–Fe1 pairs at 3.22 Å, none of the Fe2–Fe2 pairs at 6.41 Å and none at 6.43 Å", "energy_meV_per_magnetic_atom": -12.3}, {"order": "parallel spins on Fe1 and Fe2 with Zr1 and Zr2 opposed (1.8 μB on Fe)", "energy_meV_per_magnetic_atom": 0}]}, "ground_state": {"method": "r²SCAN", "program": "dft", "energy_above_hull_meV_per_atom": 94}, "notes_on_the_results": {"notes": ["By their coarse meshes of k-points, the list's energies can be several meV off.", "Spins are opposed in all of the Fe1–Fe1 pairs at 3.14 Å and in all of the Fe1–Fe2 pairs at 3.15 Å. The spins form alternating (001) layers, 3.1 to 6.4 Å apart.", "This is the lowest state found from 41 collinear starts. The list's distances and energies, per Fe, are from rougher runs with fewer k-points, on one structure close to the final one. With the two compared states relaxed and with the full k-points, this state lies 12.3 meV per Fe below the state whose large Fe spins are parallel. The list leaves out further states, from −1.5 up."]}}